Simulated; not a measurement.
{"material": "Sc(0001) on TiAl-ended Ti₃AlC(001) (antiperovskite structure)", "family": "metal films on conducting carbides and nitrides", "design": {"metal": "Sc(0001)", "substrate": "Ti3AlC(001):TiAl"}, "interface": "Sc(0001) on TiAl-ended Ti₃AlC(001) (antiperovskite structure)", "metal_structure": "hcp", "model": "A clean film on a clean face, at 0 K. It is strained to a common cell with at least six of its atoms to a layer, and never to a smaller one or a multiple of that, even where the two lattices match, so it usually meets the face at many different sites. The work of adhesion is the work to part them, or twice the metal's surface energy if that is less. The contact angle follows from it by the Young–Dupré equation.", "method": "r²SCAN+rVV10 with PAW at 450 eV, in the DFT code. The learned potential PET-MAD searched for the face's reconstruction and the film's placing, and DFT relaxed the lowest that it found, with the ceramic's lower half held and the film's outer layers rigid. There is no dipole correction. Each material's crystal and surface energy, and an insulator's band edges, were calculated once beforehand, and aren't among this design's timed runs.", "check_against_measurements": {"summary": "The work of adhesion was compared with published wetting, mostly read at second hand (Samsonov 1980, Xiao 1996, Nicholas 1998, Frage 2002, and others). Nearly all is of liquid drops, whose works were divided by 0.78, the median ratio of the liquids' measured tensions to the calculated surface energies. Only six pairs on these crystals were scored, too few for a verdict. Changes between Ag, Cu, Co and Ni on TiN were 0.89 J/m² off, against 1.68 for predicting none. The one change of substrate was 2.7 J/m² off, against a single doubtful angle for Co on ZrN, so the least change is supported only for a change of metal. On TiN and TiC, Ag, Cu, Co and Sn came out 0.5 to 1.2 J/m² too high. Pairs that reacted in the laboratory or were disputed were left out, though some are allowed here, such as Co on TiC. The angle was not scored, and the height is unchecked. Those six are all on the rock salt structure. Two that were found later, Cu on Mo₂C and Ag on Ti₂SnC, were missed by 0.1 and 0.2 J/m². The second was calculated to wet fully, so its value is just twice silver's surface energy. The other structures are unchecked, as are films of Sb, Bi and compounds.", "properties": {"work of adhesion": {"bar": "missed, with an error in a change of 1.30 J/m² where at most 0.45 was allowed, on 4 independent changes where 8 were needed", "least_change_taken_as_resolved": "1.5 J/m²"}}}, "warnings": ["This face's ending names its highest atoms, or an ionic crystal's highest cation, which needn't make up its whole outer plane."], "work_of_adhesion_J_per_m2": 2.91, "work_to_part_J_per_m2": 2.91, "work_to_part_before_sides_relax_J_per_m2": 3.07, "work_to_part_by_PET_MAD_J_per_m2": 2.83, "given_back_as_sides_relax_J_per_m2": {"film": 0.12, "ceramic": 0.04}, "contact_angle_degrees": 20, "metal_surface_energy_J_per_m2": 1.5, "ceramic_surface_energy_mean_of_both_faces_J_per_m2": 2.25, "first_layer_above_highest_ceramic_atom_angstrom": 2.36, "first_layer_to_nearest_ceramic_atom": {"Sc–Ti": {"least_angstrom": 2.92, "mean_angstrom": 2.99, "film_atoms": 9, "film_atoms_near_the_least": 9, "near_means_within_angstrom": 0.35}, "Sc–Al": {"least_angstrom": 2.93, "mean_angstrom": 2.99, "film_atoms": 9, "film_atoms_near_the_least": 9, "near_means_within_angstrom": 0.35}, "Sc–C": {"least_angstrom": 4.79, "mean_angstrom": 4.81, "film_atoms": 9, "film_atoms_near_the_least": 9, "near_means_within_angstrom": 0.35}}, "in_the_top_angstrom_of_a_cell_of_the_bare_face": "1 Ti and 1 Al", "area_angstrom2": 86.5, "film_principal_strains": [0.0235, -0.0151], "angle_as_laid_between_film_shortest_in_plane_bond_and_face_shortest_repeat_degrees": 15.9, "k_mesh": [5, 2, 1], "crystals": ["Ti₃AlC is indexed in Pm-3m, with a = 4.160 Å, as DFT relaxed it. It started from the Materials Project's entry mp-3271, which PET-MAD relaxed first."], "structure_relaxed_by_PET_MAD": {"cell_angstrom": [[4.16, 4.16, 0.0], [-8.321, 12.481, 0.0], [0.0, 0.0, 27.692]], "elements": ["Ti", "Ti", "Ti", "Ti", "Ti", "Al", "Al", "Al", "Al", "Al", "Ti", "Ti", "Ti", "Ti", "Ti", "Ti", "Ti", "Ti", "Ti", "Ti", "C", "C", "C", "C", "C", "Ti", "Ti", "Ti", "Ti", "Ti", "Al", "Al", "Al", "Al", "Al", "Ti", "Ti", "Ti", "Ti", "Ti", "Ti", "Ti", "Ti", "Ti", "Ti", "C", "C", "C", "C", "C", "Sc", "Sc", "Sc", "Sc", "Sc", "Sc", "Sc", "Sc", "Sc", "Sc", "Sc", "Sc", "Sc", "Sc", "Sc", "Sc", "Sc", "Sc", "Sc", "Sc", "Sc", "Sc", "Sc", "Sc", "Sc", "Sc", "Sc", "Sc", "Sc", "Sc", "Sc", "Sc", "Sc", "Sc", "Sc", "Sc"], "positions_angstrom": [[-2.06, 6.209, 11.916], [-2.108, 10.438, 11.9], [-6.244, 10.397, 11.886], [2.109, 2.058, 11.885], [2.054, 6.246, 11.906], [-4.186, 8.284, 11.901], [-4.108, 12.534, 11.837], [4.104, 4.121, 11.871], [0.046, 4.159, 11.895], [-0.022, 8.334, 11.908], [-2.144, 8.317, 9.844], [-2.035, 12.478, 9.829], [-6.235, 12.48, 9.811], [2.037, 4.16, 9.836], [-2.013, 4.159, 9.843], [-4.162, 6.173, 9.847], [-4.16, 10.43, 9.816], [-4.162, 14.566, 9.823], [-0.006, 2.031, 9.826], [-0.005, 6.302, 9.842], [-2.083, 6.237, 9.833], [-2.082, 10.395, 9.824], [-6.237, 10.402, 9.818], [2.073, 2.076, 9.817], [2.076, 6.242, 9.828], [-2.08, 6.241, 7.746], [-2.08, 10.401, 7.746], [-6.241, 10.401, 7.746], [2.08, 2.08, 7.746], [2.08, 6.241, 7.746], [-4.16, 8.321, 7.746], [-4.16, 12.481, 7.746], [0.0, 0.0, 7.746], [-0.0, 4.16, 7.746], [-0.0, 8.321, 7.746], [-2.08, 8.321, 5.813], [-2.08, 12.481, 5.813], [-6.241, 12.481, 5.813], [2.08, 4.16, 5.813], [-2.08, 4.16, 5.813], [-4.16, 6.241, 5.815], [-4.16, 10.401, 5.815], [-4.16, 14.561, 5.815], [-0.0, 2.08, 5.815], [-0.0, 6.241, 5.815], [-2.08, 6.241, 5.5], [-2.08, 10.401, 5.5], [-6.24, 10.401, 5.5], [2.08, 2.08, 5.5], [2.08, 6.241, 5.5], [-0.26, 6.662, 14.308], [-1.482, 3.726, 14.337], [1.936, 4.312, 14.265], [-2.637, 8.816, 14.346], [-3.899, 5.928, 14.294], [-4.973, 11.346, 14.373], [-1.873, 12.395, 14.27], [-7.541, 13.747, 14.392], [-4.139, 14.63, 14.247], [-0.843, 8.614, 17.005], [-1.828, 5.439, 16.983], [1.451, 6.316, 16.989], [-3.18, 10.937, 16.968], [-4.142, 7.738, 17.008], [-5.501, 13.262, 16.967], [-6.442, 10.028, 16.985], [0.479, 3.13, 16.995], [-4.576, 16.488, 17.005], [-0.436, 6.776, 19.6], [-1.361, 3.54, 19.6], [1.875, 4.465, 19.6], [-2.748, 9.088, 19.6], [-3.672, 5.852, 19.6], [-5.059, 11.399, 19.6], [-1.823, 12.323, 19.6], [-7.37, 13.71, 19.6], [-4.134, 14.635, 19.6], [-0.899, 8.625, 22.192], [-1.823, 5.389, 22.192], [1.413, 6.314, 22.192], [-3.21, 10.937, 22.192], [-4.134, 7.701, 22.192], [-5.521, 13.248, 22.192], [-6.446, 10.012, 22.192], [0.488, 3.078, 22.192], [-4.597, 16.484, 22.192]]}, "structure_relaxed_by_DFT": {"cell_angstrom": [[4.16, 4.16, 0.0], [-8.321, 12.481, 0.0], [0.0, 0.0, 27.692]], "elements": ["Ti", "Ti", "Ti", "Ti", "Ti", "Al", "Al", "Al", "Al", "Al", "Ti", "Ti", "Ti", "Ti", "Ti", "Ti", "Ti", "Ti", "Ti", "Ti", "C", "C", "C", "C", "C", "Ti", "Ti", "Ti", "Ti", "Ti", "Al", "Al", "Al", "Al", "Al", "Ti", "Ti", "Ti", "Ti", "Ti", "Ti", "Ti", "Ti", "Ti", "Ti", "C", "C", "C", "C", "C", "Sc", "Sc", "Sc", "Sc", "Sc", "Sc", "Sc", "Sc", "Sc", "Sc", "Sc", "Sc", "Sc", "Sc", "Sc", "Sc", "Sc", "Sc", "Sc", "Sc", "Sc", "Sc", "Sc", "Sc", "Sc", "Sc", "Sc", "Sc", "Sc", "Sc", "Sc", "Sc", "Sc", "Sc", "Sc", "Sc"], "positions_angstrom": [[-2.07, 6.199, 11.929], [-2.106, 10.412, 11.914], [-6.241, 10.377, 11.904], [2.098, 2.072, 11.904], [2.042, 6.249, 11.919], [-4.188, 8.255, 11.844], [-4.112, 12.528, 11.821], [4.104, 4.121, 11.852], [0.036, 4.173, 11.836], [-0.028, 8.33, 11.848], [-2.157, 8.317, 9.815], [-2.038, 12.48, 9.819], [-6.237, 12.481, 9.787], [2.032, 4.16, 9.827], [-2.008, 4.16, 9.815], [-4.163, 6.164, 9.827], [-4.161, 10.438, 9.791], [-4.16, 14.569, 9.821], [-0.0, 2.027, 9.8], [-0.0, 6.313, 9.822], [-2.082, 6.239, 9.837], [-2.081, 10.396, 9.831], [-6.239, 10.401, 9.828], [2.079, 2.082, 9.828], [2.08, 6.242, 9.833], [-2.08, 6.241, 7.746], [-2.08, 10.401, 7.746], [-6.241, 10.401, 7.746], [2.08, 2.08, 7.746], [2.08, 6.241, 7.746], [-4.16, 8.321, 7.746], [-4.16, 12.481, 7.746], [0.0, 0.0, 7.746], [0.0, 4.16, 7.746], [0.0, 8.321, 7.746], [-2.08, 8.321, 5.813], [-2.08, 12.481, 5.813], [-6.241, 12.481, 5.813], [2.08, 4.16, 5.813], [-2.08, 4.16, 5.813], [-4.16, 6.241, 5.815], [-4.16, 10.401, 5.815], [-4.16, 14.561, 5.815], [-0.0, 2.08, 5.815], [-0.0, 6.241, 5.815], [-2.08, 6.241, 5.5], [-2.08, 10.401, 5.5], [-6.24, 10.401, 5.5], [2.08, 2.08, 5.5], [2.08, 6.241, 5.5], [-0.258, 6.653, 14.26], [-1.489, 3.72, 14.299], [1.922, 4.287, 14.233], [-2.669, 8.796, 14.314], [-3.945, 5.924, 14.251], [-5.015, 11.359, 14.363], [-1.886, 12.398, 14.23], [-7.553, 13.742, 14.378], [-4.154, 14.621, 14.23], [-0.808, 8.636, 16.948], [-1.814, 5.484, 16.916], [1.493, 6.333, 16.926], [-3.146, 10.947, 16.908], [-4.125, 7.769, 16.953], [-5.49, 13.287, 16.919], [-6.421, 10.055, 16.937], [0.501, 3.162, 16.944], [-4.552, 16.502, 16.959], [-0.436, 6.776, 19.541], [-1.361, 3.54, 19.541], [1.875, 4.464, 19.541], [-2.748, 9.087, 19.541], [-3.672, 5.851, 19.541], [-5.059, 11.398, 19.541], [-1.823, 12.323, 19.541], [-7.37, 13.71, 19.541], [-4.134, 14.634, 19.541], [-0.898, 8.625, 22.134], [-1.823, 5.389, 22.134], [1.413, 6.314, 22.134], [-3.21, 10.936, 22.134], [-4.134, 7.7, 22.134], [-5.521, 13.248, 22.134], [-6.446, 10.012, 22.134], [0.488, 3.078, 22.134], [-4.597, 16.483, 22.134]]}, "run_times": ["search of a film's placings with PET-MAD (86 atoms): 38 s on 16 vCPUs (Intel Xeon).", "r²SCAN+rVV10 relaxation of a slab, 5 runs (36 to 86 atoms): 18 to 185 s each on 16 vCPUs (AMD EPYC, Intel Xeon)."]}